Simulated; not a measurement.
{"series": "Exchange of hydroxide, oxide or water for Cl⁻, and a proton, to give V(V) with 1 × chloride, at a net charge of q", "what_changes": "the net charge q, by protons", "about": "These values are gathered from the members' own records, and the series may have further members that aren't given here. A pair of members is compared in the methods that have both. The methods disagree on it if two put it in opposite orders, each by more than any stated margin, and it's otherwise too close to tell if one is within that margin. Signs are counted likewise. A percentage is null where the mean size is within the margin. Agreement between methods doesn't show that they're right.", "quantities": [{"quantity": "log₁₀ K of exchange, with 12 outer waters", "methods_and_checks": ["Single points in def2-TZVPD and SMD water, with any CCSD(T) in a local approximation (DLPNO) and near its basis limit, on B3LYP-D4's structures and vibrations of the lowest forms that a learned potential proposed, at 25 °C. Any CCSD(T) has ωB97M-V's outer waters. All methods share their arrangements, which scatter by about 6 kJ/mol a solute, so small differences between members may be chance. We found too few measured constants of this sort to check it. As a rough guide, this is the check of our binding constants. Against 553 binding constants that were measured, or follow from measured constants, ωB97M-V's values with 12 outer waters were 2.5 powers of ten off on average (50% of their mean size), with a mean error of +1.8.", "The local approximation can err more for a metal's oxo ions than for other species. On seven such reactions it was within 0.04 eV of canonical CCSD(T) for four, and off by 1.0, 2.2 and 2.3 powers of ten for the rest, the last being for HMnO₄'s pKa with no outer waters, which it puts at −2.0 against the canonical −4.3 (about 50% off)."], "members": [{"member": "q = +1", "note": "[VO₂(H₂O)₄]⁺ + Cl⁻ + H⁺ ⇌ [VOCl(OH)(H₂O)₃]⁺ + H₂O.", "ωB97M-V": -5.2, "PBE0-D3(BJ)": -5.3, "r²SCAN-D4": -5.9}, {"member": "q = 0", "note": "[VO(OH)₃] + Cl⁻ + H₂O + H⁺ ⇌ [VO₂Cl(H₂O)₃]. Its record lists a doubt.", "ωB97M-V": -2.6, "PBE0-D3(BJ)": -7.5}, {"member": "q = −1", "note": "[VO₂(OH)₂]⁻ + Cl⁻ + H⁺ ⇌ [VO₂Cl(OH)]⁻ + H₂O. Its record lists a doubt.", "ωB97M-V": 0.5, "r²SCAN-D4": -1.1}]}, {"quantity": "log₁₀ K of exchange, with no outer waters", "methods_and_checks": ["Single points in def2-TZVPD and SMD water, with any CCSD(T) in a local approximation (DLPNO) and near its basis limit, on B3LYP-D4's structures and vibrations of the lowest forms that a learned potential proposed, at 25 °C. Each species' form was chosen by ωB97M-V, allowing for outer waters, and so needn't be its lowest without them, or in another method. We found too few measured constants of this sort to check it. As a rough guide, this is the check of our binding constants. Against 553 binding constants that were measured, or follow from measured constants, ωB97M-V's values with no outer waters were 9.3 powers of ten off on average (185% of their mean size), with a mean error of +9.3.", "The local approximation can err more for a metal's oxo ions than for other species. On seven such reactions it was within 0.04 eV of canonical CCSD(T) for four, and off by 1.0, 2.2 and 2.3 powers of ten for the rest, the last being for HMnO₄'s pKa with no outer waters, which it puts at −2.0 against the canonical −4.3 (about 50% off)."], "members": [{"member": "q = +1", "note": "[VO₂(H₂O)₄]⁺ + Cl⁻ + H⁺ ⇌ [VOCl(OH)(H₂O)₃]⁺ + H₂O.", "ωB97M-V": 0.7, "PBE0-D3(BJ)": 4.7, "r²SCAN-D4": 4.3, "LC-ωPBE-D3(BJ)": 3.6}, {"member": "q = 0", "note": "[VO(OH)₃] + Cl⁻ + H₂O + H⁺ ⇌ [VO₂Cl(H₂O)₃]. Its record lists a doubt.", "ωB97M-V": -1.9, "PBE0-D3(BJ)": -0.8, "r²SCAN-D4": -0.3, "LC-ωPBE-D3(BJ)": 0.2}, {"member": "q = −1", "note": "[VO₂(OH)₂]⁻ + Cl⁻ + H⁺ ⇌ [VO₂Cl(OH)]⁻ + H₂O. Its record lists a doubt.", "ωB97M-V": 6.9, "PBE0-D3(BJ)": 10.1, "r²SCAN-D4": 8.9, "LC-ωPBE-D3(BJ)": 10.2}]}, {"quantity": "the product's shortest bond from the centre to that ligand, in Å", "methods_and_checks": ["B3LYP-D4 in C-PCM water, with no outer waters. Each species' form was chosen by ωB97M-V, allowing for outer waters, and so needn't be its lowest without them, or in another method."], "members": [{"member": "q = +1", "note": "In [VOCl(OH)(H₂O)₃]⁺.", "B3LYP-D4": 2.244}, {"member": "q = 0", "note": "In [VO₂Cl(H₂O)₃].", "B3LYP-D4": 2.32}, {"member": "q = −1", "note": "In [VO₂Cl(OH)]⁻.", "B3LYP-D4": 2.257}]}]}